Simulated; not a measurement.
{"formula": "TmBe13", "space_group": "Fm-3c", "property": "vacancy", "of": {"defect": "Be vacancy", "site": ["Be", "8b", 0, 0, 0], "charge": 0}, "method": {"name": "r²SCAN supercell, relaxed in a fixed cell", "program": "our DFT code", "known_error": "In 25 pure metals the vacancy's energy was 0.3 eV from the measured one on average and up to 1.1 eV off; no alloy or metallic compound was checked, and of magnetic compounds only two oxides, whose O vacancies were 0.3 and 0.9 eV too high."}, "notes": ["It is in a supercell of 112 atoms that repeats every 10.1 Å.", "Its cell was run without spin, so no moment was looked for.", "The 4f electrons of Tm are held in the core, so their moments are left out, and their number can't change beside a vacancy.", "In the compound the chemical potential of Be is at most its element's, and wherever it is lower, the vacancy costs less by as much.", "An element's sites are numbered in the order in which the structure lists them.", "The remaining notes are on the crystal's structure and ground state.", "Tm is calculated as trivalent, with its 4f electrons held in the core, so their moment and levels are left out. Its PAW file is pslibrary's, regenerated with an added f projector that was set by agreement with VASP."], "structure": {"cell": {"a": 10.132}, "sites": [["Tm", "8a", 0.25, 0.25, 0.25], ["Be", "8b", 0, 0, 0], ["Be", "96i", 0, 0.1144, 0.1768]], "relaxed_in": "r²SCAN", "starting_structure": "a calculated one from the Materials Project"}, "values": {"formation_energy_with_its_atom_put_in_its_element_eV": 0.89, "the_same_with_no_atom_moved_eV": 0.98, "element_as": "hcp Be (space group P6_3/mmc)", "change_of_net_moment_without_4f_moments_muB": null}, "ground_state": {"method": "r²SCAN", "program": "our DFT code", "energy_above_hull_meV_per_atom": 0, "magnetic_order_without_4f_moments": "none"}, "notes_on_the_results": {"notes": ["Of the sites that DFT relaxed, the cheapest is Be1.", "Relaxing moves the nearest atoms: 12 Be by 0.01 Å outwards.", "A learned potential (PET-OMat) gave DFT its first guesses, and found no other low minimum by pushing the atoms around this vacancy. Also relaxed: Be2, 1.01 eV higher (its largest move is Be's 0.09 Å). That comparison is only on the relaxation's coarser k-points."]}, "run_times": {"this_property": ["Choice of a supercell: 1 s on 16 vCPUs (AMD EPYC).", "The learned potential PET-OMat, relaxations of a supercell with a vacancy (111 atoms, 2 defect positions): 43 s on 16 vCPUs (AMD EPYC).", "Our DFT code, r²SCAN relaxation in a fixed cell, 3 runs (3×3×3 k-mesh, 4 steps): from 18 s (112 atoms) to 30 s (111 atoms) on 16 vCPUs, summing to 71 s.", "Our DFT code, r²SCAN single point, 4 runs: from 8 s (28 atoms, 8×8×8 k-mesh) to 66 s (111 atoms, 128 k-points) on 16 vCPUs (Intel Xeon), summing to 2.2 min.", "Our DFT code, r²SCAN single point (28 atoms, 108 k-points): 13 s on 4 vCPUs (Intel Xeon).", "Together these used 66 vCPU-minutes.", "Its runs, timed or not, include those on the perfect crystal, but not any shared ones behind its element's energy."]}}